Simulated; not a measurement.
{"formula": "TaMo2Si6", "space_group": "C222", "property": "optical response and colour of a metal", "method": {"name": "r²SCAN", "program": "dft", "known_error": "In our tests on 21 metals, its reflectance near 633 nm missed the measured one by 4 percentage points in the median, but by 19 to 28 in copper, TiN and AuAl₂, and in an earlier test by 38 in VN."}, "notes": ["The spectrum is that of independent particles, without local fields or spin–orbit coupling. The free electrons' damping isn't calculated, but taken as 0.1 eV. The transitions between bands are smeared by 0.1 eV, and their lifetimes, which would smooth peaks and dips, are left out.", "A reflectance is a flat surface's at normal incidence, and the colour is that of its mirror reflection in daylight. They and ε are means over polarisations. The film is free-standing and has that mean ε, and the sunlight is AM1.5G. The sphere is far smaller than the wavelength, and a value for a range is a mean over photon energy.", "The lowest plasmon is taken as the first energy at which ε₁ rises through zero with an ε₂ under 2, or under 5 if that zero is sharp. The strongest peak of energy loss can lie far higher. Over 8 eV ε₁ often grazes zero, so the plasmon can be many eV wide, and another zero could have counted. Its energy hasn't been tested against measurement."], "structure": {"cell": {"a": 4.678, "b": 8.047, "c": 6.533}, "sites": [["Ta", "2a", 0, 0, 0], ["Mo", "4k", 0.25, 0.25, 0.6652], ["Si", "4g", 0, 0.3374, 0], ["Si", "8l", 0.2415, 0.418, 0.3348]], "relaxed_in": "r²SCAN", "starting_structure": "a calculated one from the Alexandria database"}, "values": {"unscreened_plasma_energy_of_free_electrons_eV": 2.65, "least_unscreened_plasma_energy_over_polarisations_eV": 2.0, "polarisation_of_plasmon_and_onset": "along c", "lowest_plasmon_eV": 21.6, "interband_onset_eV": null, "reflectance_percent": {"450 nm": 51, "550 nm": 52, "633 nm": 52, "650 nm": 52}, "permittivity_at_633_nm": {"ε1": 22, "ε2": 22}, "interband_ε2": {"0.5 eV": 21, "0.75 eV": 14, "1 eV": 7.2, "1.25 eV": 6.7, "1.5 eV": 14, "2 eV": 22, "3 eV": 21, "5 eV": 23}, "colour_CIELAB": {"L*": 77, "a*": 0, "b*": 0, "C*": 1}, "sunlight_absorbed_by_an_opaque_piece_percent": 51, "daylight_through_a_10_nm_film_percent": 17, "width_of_hyperbolic_range_eV": 0.0, "absorption_of_a_small_sphere_in_water_um2_per_um3": {"400 to 700 nm": 6.9, "700 to 1350 nm": 1.9}, "mean_interband_ε2_from_800_to_2500_nm": 12}, "ground_state": {"method": "r²SCAN", "program": "dft", "energy_above_hull_meV_per_atom": 39, "magnetic_order": "none"}, "notes_on_the_results": {"notes": ["The free electrons' plasma energy is 2.65 eV (2.0 along a, 2.1 along b and 3.6 along c). The plasmon is given for light polarised along c, where the crystal conducts best. That polarisation's ε₁ first rises through zero at 0.87 eV, but with an ε₂ of 6.9 that is too damped to count as a plasmon. The lowest zero that is sharp, or has little loss, is the plasmon at 21.60 eV.", "Up to 8 eV, the mean ε₂ of the transitions between bands has local peaks of 22 at 0.5 eV, 24 at 2.4 eV and 25 at 4.8 eV. For light polarised along c, the ε₂ of the transitions between bands is already over 1 at 0.3 eV, the lowest energy that is looked at, so no onset is given. A clear window, in which it stays under 1 just above the plasmon, is looked for only where the plasmon lies under 5 eV.", "Between 0.5 and 5 eV, a small sphere of it in water absorbs with its most prominent peak at 0.85 eV, where its cross-section for each volume is 5.1 μm² per μm³ and ε is −1.9 + 7.6i for the polarisation that absorbs most. By 5 eV that cross-section has risen further, to 21. The sphere's plasmon needs ε₁ near −3.5 and a small ε₂.", "From 0.3 eV, the lowest energy that is looked at, to 0.87 eV, ε₁ is negative for one polarisation and positive for another, and that is the widest of several such stretches. But to count as hyperbolic it has to be larger in size than ε₂ in both, and no such range is 0.05 eV wide. Within that stretch it comes nearest at 0.72 eV, where ε is 19 + 16i along a, 18 + 19i along b and −14 + 17i along c."]}, "run_times": {"this_property": ["r²SCAN single point with independent-particle optics (9 atoms, 480 k-points, 240-point k-mesh for the optics, 87 bands, k·p interpolation between the k-points): 70 s on 4 vCPUs (AMD EPYC)."]}}